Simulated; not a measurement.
{"formula": "La3CBi", "space_group": "Cmmm", "property": "magnetic ground state among collinear orders", "method": {"name": "r²SCAN+rVV10", "program": "dft", "known_error": "On metals with no moment on V to Ni or in an f shell in our tests, it told rightly whether a magnet has a net moment or is an antiferromagnet in 4 of 7, gave moments to 7 of 18 that have no magnetic order, and made weak magnets' moments several times too large. Its competing phases and elements may have used any of our builds. Put on one zero, their energies agreed within 0.13 meV per atom in nine of ten, but about one magnetic run in fifty ended in another state."}, "notes": ["The moments are spins alone, and a site's is that within a sphere whose radius is about 0.4 of its atom's shortest bond.", "A label such as La3 counts that element's sites, in the structure's order.", "The values with spin–orbit coupling rest on a further run, with no atom moved and the spins started along c. All the others leave it out.", "The polarisation is averaged over about 0.1 eV.", "r²SCAN+rVV10 can give a metal moments that are too large, or that the real one lacks, and can choose the wrong order."], "caution": "Some of these results are doubtful; see the notes after them.", "values": {"magnetic_order": "ferromagnetic", "kind_of_order_is_decided_in_this_method": false, "net_moment_μB_per_formula_unit": 0.43, "magnetisation_T": 0.035, "site_moments_μB": {"La3": 0.06}, "spin_polarisation_at_fermi_level_percent": 0, "with_spin_orbit": {"net_spin_moment_μB_per_formula_unit": 0.51}, "without_it_on_the_same_k_points": {"net_spin_moment_μB_per_formula_unit": 0.53}, "list_of_orders": [{"order": "parallel spins", "energy_meV_per_magnetic_atom": 0}, {"order": "no moments", "energy_meV_per_magnetic_atom": 47}]}, "structure": {"cell": {"a": 7.101, "b": 15.428, "c": 5.161}, "sites": [["La", "4e", 0.25, 0.25, 0], ["La", "4g", 0.2502, 0, 0], ["La", "4j", 0, 0.1344, 0.5], ["C", "4i", 0, 0.1168, 0], ["Bi", "4j", 0, 0.3627, 0.5]], "relaxed_in": "r²SCAN+rVV10", "starting_structure": "a calculated one from the Alexandria database"}, "ground_state": {"method": "r²SCAN+rVV10", "program": "dft", "energy_above_hull_meV_per_atom": 17}, "notes_on_the_results": {"notes": ["By their coarse meshes of k-points, the list's energies can be several meV off.", "The crystal lies 17 meV per atom above another structure of this formula, one built by analogy with a form of La₃HgC, in space group Pnma.", "The magnetic order is undecided, since no order with opposed spins was tried. The values are for parallel spins.", "This is the lowest state found from two collinear starts. The list's distances and energies, per magnetic atom, are from rougher runs with fewer k-points, on the structure relaxed from parallel spins. With the two compared states relaxed and with the full k-points, the best other state lies 36 meV per magnetic atom higher. Most of the moment lies outside the spheres of the atoms that count as magnetic, so these energies aren't couplings between those atoms' spins. The atoms that count as magnetic here are 1/3 of the La."]}}